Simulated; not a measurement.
{"material": "amorphous Co₆₁B₂₀Ti₁₉", "nominal_atomic_percent": {"B": 20.0, "Co": 61.0, "Ti": 19.0}, "how_its_cells_were_made": "The learned potential PET-OMat-S 1.0 cooled 4 melts of about 100 atoms (starting temperature 2700 to 2900 K) at 73 to 80 K/ps, with its pressure corrected to DFT's, to 45% of their starting temperature, and then to 300 K in a few ps. VASP, in r²SCAN at one k-point, with collinear spin from a ferromagnetic start, then relaxed each glass's atoms and volume at 0 K. So fast a quench leaves more disorder than a real glass has, and the composition may really crystallise or unmix.", "cell": "Number 3 of 4. One cell's values scatter about the glass's.", "atoms_in_the_cell": {"B": 20, "Co": 60, "Ti": 19}, "structure": {"method": "A learned potential's quench, relaxed in r²SCAN by VASP.", "cubic_cell_side_angstrom": 10.168, "positions_angstrom": {"B": [[9.97, 9.08, 6.58], [7.54, 4.18, 1.0], [0.49, 9.05, 9.96], [8.36, 7.03, 9.63], [6.12, 3.91, 10.02], [8.68, 3.24, 6.24], [6.52, 5.61, 4.61], [4.14, 2.82, 2.32], [1.91, 3.95, 1.05], [8.5, 0.83, 0.91], [5.28, 1.06, 7.67], [2.15, 7.93, 7.58], [2.76, 2.82, 3.51], [5.14, 10.05, 2.57], [1.21, 3.47, 2.62], [1.1, 0.47, 6.28], [2.68, 3.71, 7.66], [7.99, 9.05, 4.39], [2.22, 2.4, 10.16], [8.04, 6.36, 3.95]], "Co": [[6.85, 3.44, 5.27], [6.18, 9.85, 4.33], [1.61, 4.08, 4.46], [9.71, 0.62, 9.55], [3.15, 4.68, 2.56], [1.57, 4.04, 9.25], [3.49, 2.07, 8.66], [2.01, 0.43, 10.02], [6.26, 1.84, 3.43], [4.83, 9.76, 9.25], [1.85, 0.56, 4.22], [2.47, 6.08, 8.13], [8.11, 1.49, 4.92], [7.77, 9.58, 6.33], [5.54, 9.45, 6.7], [7.0, 4.8, 2.91], [8.79, 8.79, 0.73], [0.57, 7.0, 6.78], [4.78, 7.15, 9.36], [5.95, 2.9, 1.48], [5.64, 2.13, 9.32], [9.19, 8.03, 3.14], [0.19, 2.22, 5.64], [0.88, 5.44, 2.18], [0.03, 1.88, 3.31], [2.2, 1.84, 1.9], [3.38, 4.81, 6.21], [5.27, 1.37, 5.61], [7.15, 1.83, 7.18], [4.93, 3.12, 6.99], [8.97, 8.49, 8.34], [0.95, 7.71, 1.39], [9.16, 4.71, 9.84], [1.3, 1.81, 7.97], [1.84, 8.79, 5.79], [4.28, 1.05, 0.97], [5.66, 5.43, 6.34], [3.85, 3.54, 0.47], [1.33, 8.34, 3.6], [4.74, 8.57, 1.23], [8.86, 6.0, 7.92], [8.17, 5.35, 5.8], [4.01, 1.23, 3.57], [10.15, 6.22, 4.31], [7.83, 2.41, 9.95], [9.33, 0.82, 7.2], [8.19, 0.16, 2.82], [6.54, 0.3, 1.07], [6.71, 8.06, 0.03], [3.14, 7.18, 2.32], [6.91, 5.68, 9.78], [4.77, 6.41, 3.83], [8.16, 2.51, 2.28], [9.84, 9.92, 4.75], [2.74, 5.83, 0.42], [1.0, 9.44, 8.09], [6.48, 7.58, 5.2], [9.43, 2.97, 8.19], [8.88, 7.65, 5.66], [2.89, 9.63, 2.15]], "Ti": [[7.15, 4.14, 7.88], [0.53, 6.66, 9.43], [7.28, 0.06, 8.87], [6.84, 7.26, 7.67], [5.22, 5.56, 1.37], [2.76, 8.31, 9.78], [3.23, 10.05, 7.33], [9.28, 4.04, 3.99], [2.37, 6.33, 4.68], [2.74, 2.31, 5.81], [6.66, 8.06, 2.64], [3.95, 8.88, 4.34], [0.63, 4.52, 6.71], [4.18, 7.34, 6.79], [4.5, 4.89, 8.72], [8.73, 6.15, 1.64], [4.73, 3.93, 4.29], [0.0, 2.64, 0.71], [0.4, 10.11, 1.93]]}}, "density": {"method": "The volume that VASP's r²SCAN gave after the learned potential's quench.", "known_error": "Against 31 measured amorphous metals it was 3% high on average, and its root-mean-square error in a change was 9%.", "g_per_cm3": 7.36}}